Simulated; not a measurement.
{"formula": "LaNi3Ga", "space_group": "Imma", "property": "orbital make-up of the electronic states", "method": {"name": "r²SCAN, with Löwdin's projections of the states", "program": "our DFT code", "known_error": "In our tests on 61 crystals, our DFT code and VASP agreed within 0.05 eV on a centre and 1 point on a share nine times in ten, but another choice of orbitals often changes a share by 10 to 60% of itself, and typically moves a centre by 0.1 eV, or by 0.3 for an early metal's d and 0.7 for a metal's p."}, "notes": ["Our DFT code projects the states on free atoms' orbitals, made orthogonal by Löwdin's method, and our own script averages over energy, so counts and shares are approximate.", "A shell's centre is the mean energy of the middle 80% of its filled states, over all its element's atoms, and its marks are the means around their 10% and 90% points. Its count includes its share of the bonds, so a formally empty shell has one too.", "Energies are from the Fermi level, and states are counted down to −12 eV, or −17 for La 5d, Ga 4s and Ga 4p. A shell may have gaps between its marks, so its centre is a mean and needn't be a level. Weight in a distant band can pull a mark far out, and the centre too.", "Densities of states are of both spins, and are converged to about 5%, except beside narrow peaks and in dips. Those at the Fermi level are averaged over about 0.1 eV, so beside a steep edge they take in its tail.", "The rest of the states lies in shells that aren't named, such as most elements' outer s, or in no orbital, as between the atoms. Most metals' empty p shells aren't projected on, so their neighbours' counts and shares take in part of that weight.", "The d shell of La is wide enough to take in part of the neighbours' states, so its weight in the filled states and at the Fermi level can be too high.", "The f shell of La is empty in the free atom, so its count is mixed in from other states, and its weight in the filled states and at the Fermi level depends much on the projection."], "values": {"filled_shells": {"La 5d": {"electrons_per_atom": 2.2, "centre_eV": -2.61, "lower_mark_eV": -6.0, "upper_mark_eV": -0.7}, "La 4f": {"electrons_per_atom": 0.2, "centre_eV": -1.77, "lower_mark_eV": -3.7, "upper_mark_eV": -0.5}, "Ni 3d": {"electrons_per_atom": 8.9, "centre_eV": -2.0, "lower_mark_eV": -3.4, "upper_mark_eV": -0.9}, "Ga 4s": {"electrons_per_atom": 1.3, "centre_eV": -7.2, "lower_mark_eV": -8.4, "upper_mark_eV": -3.3}, "Ga 4p": {"electrons_per_atom": 2.5, "centre_eV": -3.04, "lower_mark_eV": -5.4, "upper_mark_eV": -0.8}}, "states_at_the_fermi_level_per_eV_per_atom": 0.53, "mean_states_per_eV_per_atom_in_ranges_from_the_fermi_level": {"−1.5 to 0 eV": 1.49, "−0.3 to 0 eV": 0.44, "0 to 0.3 eV": 0.78, "0 to 1.5 eV": 0.73}, "shares_at_the_fermi_level_percent": {"Ni 3d": 48, "La 5d": 18, "Ga 4p": 17, "La 4f": 2, "Ga 4s": 1, "the rest": 14}, "states_at_the_fermi_level_per_eV_per_atom_of_its_element": {"La 5d": 0.49, "La 4f": 0.053, "Ni 3d": 0.43, "Ga 4s": 0.034, "Ga 4p": 0.45}}, "structure": {"cell": {"a": 4.967, "b": 8.379, "c": 8.076}, "sites": [["La", "4e", 0, 0.25, 0.4487], ["Ni", "4e", 0, 0.25, 0.8337], ["Ni", "8g", 0.25, 0.5225, 0.25], ["Ga", "4a", 0, 0, 0]], "relaxed_in": "r²SCAN", "starting_structure": "a calculated one from the Alexandria database"}, "ground_state": {"method": "r²SCAN", "program": "our DFT code", "energy_above_hull_meV_per_atom": 64, "magnetic_order": "none"}, "notes_on_the_results": {"notes": ["Within 1.5 eV of the Fermi level the density of states, per eV and atom and averaged over about 0.1 eV, is highest (3.31) at −1.30 eV. It stays above half of that from −2.28 to −0.93 eV, which reaches beyond those 1.5 eV. Within 1.5 eV of the Fermi level it is lowest (0.42) at −0.30 eV."]}, "run_times": {"this_property": ["Our DFT code, r²SCAN single point with density of states (10 atoms, 8×8×8 k-mesh, 15×15×15 k-mesh for the density of states): 43 s on 16 vCPUs (AMD EPYC)."]}}